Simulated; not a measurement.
{"formula": "Ca2La2CuTi3O12", "space_group": "P4/mmm", "property": "Bader charges", "method": {"name": "r²SCAN+U (U = 3 eV on Cu and 1.4 eV on Ti), with Bader's analysis of the density", "program": "our DFT code", "known_error": "In our tests on over 100 crystals, our DFT code's and VASP's mean charges of an element differed by 0.01 e in the median, and by about 0.3 e at most, in perchlorates, where our DFT code's match a calculation with all the electrons."}, "notes": ["Sites are numbered by element in the order of the structure's list, and are given only where an element's atoms differ by 0.05 e or more.", "A Bader charge is not an oxidation state: in a salt it's usually smaller, and in an alloy it also counts how the atoms share the space.", "Our own script averages the atoms' charges, and gives any maximum of the density on a bond between two like atoms of a non-metal or metalloid to those atoms.", "The remaining notes are on the crystal's structure and ground state.", "In our tests on ten oxides and oxychlorides of divalent Cu, the gap in r²SCAN with a U missed measured ones by 0.4 eV on average, and was from 1.0 too narrow to 0.4 too wide.", "r²SCAN+U can choose the wrong magnetic order, or give one to a crystal that really has none."], "values": {"mean_charges_e": {"Ca": 1.62, "La": 2.17, "Cu": 1.16, "Ti": 2.35, "O": -1.32}, "charges_of_unlike_sites_e": {"O1": -1.32, "O2": -1.34, "O3": -1.27, "O4": -1.35, "O5": -1.31}, "mean_basin_volumes_Å3": {"Ca": 13.3, "La": 17.2, "Cu": 8.6, "Ti": 6.7, "O": 13.1}}, "structure": {"cell": {"a": 3.827, "c": 16.891}, "sites": [["Ca", "2g", 0, 0, 0.0906], ["La", "2g", 0, 0, 0.3716], ["Cu", "1c", 0.5, 0.5, 0], ["Ti", "1d", 0.5, 0.5, 0.5], ["Ti", "2h", 0.5, 0.5, 0.2477], ["O", "2e", 0, 0.5, 0.5], ["O", "2f", 0, 0.5, 0], ["O", "2h", 0.5, 0.5, 0.1436], ["O", "2h", 0.5, 0.5, 0.3853], ["O", "4i", 0, 0.5, 0.2729]], "relaxed_in": "r²SCAN+U (U = 3 eV on Cu and 1.4 eV on Ti)", "starting_structure": "a calculated one from the Open Quantum Materials Database"}, "ground_state": {"method": "r²SCAN+U", "program": "our DFT code", "energy_above_hull_meV_per_atom": 62, "magnetic_order": "antiferromagnetic"}, "run_times": {"this_property": ["Our DFT code, r²SCAN+U single point with Bader charges (40 atoms, 100 k-points, spin-polarised): 34 s on 16 vCPUs (AMD EPYC)."]}}